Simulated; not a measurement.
{"formula": "NiCo2Se4", "space_group": "C2/m", "property": "plasma frequency and Fermi velocity", "method": {"name": "r²SCAN", "program": "The DFT code and BoltzTraP2 26.3.1", "known_error": "In our tests on 28 metals, its plasma frequencies missed the measured ones by 13% in the median and were mostly too high, most of all in the magnets Fe and FeSn, at 1.7 and 2.6 times the measured."}, "notes": ["BoltzTraP2 interpolated the bands from 637 irreducible k-points. The sums over the Fermi surface are at 300 K, without spin–orbit coupling. The plasma frequency is Drude's, unscreened. All electrons are taken to have one mean free path λ, which isn't calculated. Correlations that make electrons heavier are left out.", "These are the figures of the magnetic order that is given, and can change much with that order.", "The remaining notes are on the crystal's structure and ground state.", "A real form can lie above another if it is made at high pressure or temperature. DFT can also misrank two forms, as r²SCAN puts rutile above anatase, and hcp Co above bcc.", "Without a U, r²SCAN can turn an insulating sulfide or selenide with moments into a metal, as r²SCAN did GaV₄S₈ in our tests, though most such metals had no gap in HSE06 either.", "r²SCAN can give a metal moments that are too large, or that the real one lacks, and can choose the wrong order."], "structure": {"cell": {"a": 12.308, "b": 3.555, "c": 6.126, "beta": 119.36}, "sites": [["Ni", "2a", 0, 0, 0], ["Co", "4i", 0.2584, 0, 0.2726], ["Se", "4i", 0.1308, 0, 0.4615], ["Se", "4i", 0.364, 0, 0.0274]], "relaxed_in": "r²SCAN", "starting_structure": "a calculated one from the Materials Project"}, "values": {"plasma_frequency_eV": 1.51, "rms_fermi_velocity_1e5_m_per_s": 2.07, "resistivity_times_mean_free_path_1e-16_ohm_m2": 49.8, "lowest_plasma_frequency_eV": 1.18, "highest_plasma_frequency_eV": 1.87, "resistivity_times_mean_free_path_along_best_axis_1e-16_ohm_m2": 38.0, "resistivity_times_mean_free_path_along_worst_axis_1e-16_ohm_m2": 72.2}, "ground_state": {"method": "r²SCAN", "program": "dft", "energy_above_hull_meV_per_atom": 53, "magnetic_order": "antiferromagnetic"}, "notes_on_the_results": {"notes": ["The plasma frequency is 1.87 eV along b, 1.42 at 17° from c and 1.18 at 17° from the normal to the bc plane, with a root mean square of 1.51.", "The resistivity times λ is 38.0 × 10⁻¹⁶ Ω m² along b, 49.9 at 18° from c and 72.2 at 18° from the normal to the bc plane, with a harmonic mean of 49.8.", "The remaining notes are on the crystal's structure and ground state.", "The crystal lies 53 meV per atom above another structure of this formula, one built by analogy with a form of NiCo₂S₄, in space group Fd-3m."]}, "run_times": {"this_property": ["r²SCAN single point with band energies, 6 runs (14 atoms, 384 k-points, spin-polarised): from 1.7 min (bands at 95 k-points) to 2.5 min (bands at 320 k-points) on 16 vCPUs (AMD EPYC), summing to 14 min.", "BoltzTraP2, band interpolation and Boltzmann transport, 3 runs (14 atoms, 12 bands): from 5 s (95 irreducible k-points) to 6 s (637 irreducible k-points) on 4 vCPUs (AMD EPYC), summing to 16 s.", "Together these used 3.6 vCPU-hours."]}}